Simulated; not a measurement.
{"formula": "LiSiB6", "space_group": "Cmce", "property": "Bader charges", "method": {"name": "r²SCAN, with Bader's analysis of the density", "program": "our DFT code", "known_error": "In our tests on over 100 crystals, our DFT code's and VASP's mean charges of an element differed by 0.01 e in the median, and by about 0.3 e at most, in perchlorates, where our DFT code's match a calculation with all the electrons."}, "notes": ["Sites are numbered by element in the order of the structure's list, and are given only where an element's atoms differ by 0.05 e or more.", "A Bader charge is not an oxidation state: in a salt it's usually smaller, and in an alloy it also counts how the atoms share the space.", "Our own script averages the atoms' charges, and gives any maximum of the density on a bond between two like atoms of a non-metal or metalloid to those atoms.", "The remaining notes are on the crystal's structure and ground state.", "The gap in r²SCAN is typically 20 to 30% too narrow, by our tests."], "structure": {"cell": {"a": 6.102, "b": 10.983, "c": 8.411}, "sites": [["Li", "8f", 0, 0.1738, 0.1603], ["Si", "8f", 0, 0.1658, 0.8798], ["B", "8f", 0, 0.1007, 0.6506], ["B", "8f", 0, 0.152, 0.4439], ["B", "16g", 0.1591, 0.0393, 0.3344], ["B", "16g", 0.2344, 0.0793, 0.5315]], "relaxed_in": "r²SCAN", "starting_structure": "a calculated one from the Materials Project"}, "values": {"mean_charges_e": {"Li": 0.88, "Si": 1.98, "B": -0.48}, "charges_of_unlike_sites_e": {"B1": -0.66, "B2": -0.66, "B3": -0.1, "B4": -0.67}, "mean_basin_volumes_Å3": {"Li": 3.2, "Si": 8.8, "B": 9.7}}, "ground_state": {"method": "r²SCAN", "program": "our DFT code", "energy_above_hull_meV_per_atom": 0, "magnetic_order": "none"}, "run_times": {"this_property": ["Our DFT code, r²SCAN single point with Bader charges (32 atoms, 144 k-points): 18 s on 16 vCPUs (AMD EPYC)."]}}